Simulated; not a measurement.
{"formula": "Sc4V2O9", "space_group": "P-3c1", "property": "band gap", "method": {"name": "HSE06, without phonons or spin–orbit coupling", "program": "dft", "known_error": "In our tests on seven magnetic oxides of Ti or V, HSE06's gap was 0.9 to 2.2 eV wider than the measured one."}, "notes": ["Whether the gap is direct is judged in the zone of the magnetic cell, which is twice as large as the crystal's primitive cell and folds its bands.", "Excitations within a partly filled d shell can absorb light far below this gap.", "The remaining notes are on the crystal's structure and ground state.", "r²SCAN+U can choose the wrong magnetic order, or give one to a crystal that really has none."], "structure": {"cell": {"a": 5.242, "c": 14.108}, "sites": [["Sc", "4d", "1/3", "2/3", 0.0251], ["Sc", "4d", "1/3", "2/3", 0.3132], ["V", "4c", 0, 0, 0.1484], ["O", "6f", 0.2909, 0, 0.25], ["O", "12g", 0.0343, 0.3567, 0.9158]], "relaxed_in": "r²SCAN+U (U = 1 eV on V)", "starting_structure": "a calculated one from the Alexandria database"}, "values": {"band_gap_eV": 2.95, "gap_type": "indirect, but nearly direct", "least_direct_gap_eV": 2.98, "sizes_of_the_largest_moments_within_atomic_spheres_μB": {"V": 1.54}}, "ground_state": {"method": "r²SCAN+U", "program": "dft", "energy_above_hull_meV_per_atom": 48, "band_gap_eV": 1.48, "magnetic_order": "antiferromagnetic"}, "run_times": {"this_property": ["HSE06 single point with band energies (60 atoms, 12 k-points, bands at 3 k-points, spin-polarised): 3.7 min on 32 vCPUs (AMD EPYC)."]}}